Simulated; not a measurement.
{"formula": "Ba3Fe2PdO9", "space_group": "P-3m1", "property": "magnetic ground state among collinear orders", "method": {"name": "r²SCAN+U (U = 2.5 eV on Fe)", "program": "dft", "known_error": "On oxides and halides with a U in our tests, it told rightly whether a magnet has a net moment or is an antiferromagnet in 158 of 184, missed measured ordered moments by 0.3 μB on average, and gave an order to 10 of 11 that really have none. Its competing phases and elements may have used one too. Put on one zero, their energies agreed within 0.13 meV per atom in nine of ten, but about one magnetic run in fifty ended in another state."}, "notes": ["The moments are spins alone, and a site's is that within a sphere whose radius is about 0.4 of its atom's shortest bond.", "A label such as O2 counts that element's sites, in the structure's order."], "caution": "Some of these results are doubtful; see the notes after them.", "values": {"magnetic_order": "antiferromagnetic", "kind_of_order_is_decided_in_this_method": false, "net_moment_μB_per_formula_unit": 0.0, "site_moments_μB": {"Fe": [3.66, -3.66], "Pd": [0.14, -0.14], "O2": [0.09, -0.09, 0.02, -0.02]}, "list_of_orders": [{"order": "the ground state's order (spins opposed in none of the Fe–Fe pairs at 3.95 Å and all at 5.71 Å)", "energy_meV_per_magnetic_atom": -1.4}, {"order": "parallel spins (0.4 μB on Pd)", "energy_meV_per_magnetic_atom": 0}, {"order": "spins opposed in 1/3 of the Fe–Fe pairs at 3.95 Å, 1/3 of the Fe–Pd pairs at 4.01 Å and 2/3 of the Fe–Fe pairs at 5.71 Å", "energy_meV_per_magnetic_atom": 51}]}, "structure": {"cell": {"a": 5.641, "c": 6.934}, "sites": [["Ba", "1a", 0, 0, 0], ["Ba", "2d", "1/3", "2/3", 0.3359], ["Fe", "2d", "1/3", "2/3", 0.8381], ["Pd", "1b", 0, 0, 0.5], ["O", "3e", 0.5, 0, 0], ["O", "6i", 0.1686, 0.8314, 0.6693]], "relaxed_in": "r²SCAN+U (U = 2.5 eV on Fe)", "starting_structure": "a calculated one from the Alexandria database"}, "ground_state": {"method": "r²SCAN+U", "program": "dft", "energy_above_hull_meV_per_atom": 74}, "notes_on_the_results": {"notes": ["By their coarse meshes of k-points, the list's energies can be several meV off.", "The magnetic order is undecided, since the lowest states are too close to rank with confidence. One of them has a net moment of 9.3 μB per formula unit, and the values are for another. Spins are parallel out to 5.64 Å, and opposed in all of the Fe–Fe pairs at 5.71 Å and in none at 6.89 Å. The spins form (001) layers 2.2 to 4.7 Å apart, two up and two down. The pairs that O bridges at over 140° are Fe–O–Fe at 3.96 Å (180°), all parallel.", "This is the lowest state found from 16 collinear starts. The list's distances and energies, per Fe, are from rougher runs with fewer k-points, on the structure relaxed from parallel spins. With the two compared states relaxed and with the full k-points, this state lies 1.2 meV per Fe below parallel spins. The list leaves out further states, from +56 up.", "The electrons with a U may settle in several states, and this is the lowest that a search found in this cell.", "The ground state's Fermi level lies about 0.8 eV below a gap of about 0.6 eV, with 4 holes between them for every 30 atoms.", "The crystal comes out as a metal with its U, which suits insulators: a U favours moments, and an order of charges or orbitals that would open a gap can be missed."]}}